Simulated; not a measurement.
{"formula": "Sc5CoCu4", "space_group": "P4/mmm", "property": "relaxed structure and formation energy", "method": {"name": "r²SCAN", "program": "dft", "known_error": "On magnetic metals in our tests, it missed measured formation enthalpies by 0.08 eV per atom and volumes by 2% on average. Its competing phases and elements may have used any of our builds. Put on one zero, their energies agreed within 0.13 meV per atom in nine of ten, but about one magnetic run in fifty ended in another state."}, "notes": ["A learned potential took the relaxation's first steps, and DFT finished it. No distortion of lower symmetry was looked for, except any that an order of spins or orbitals brings, so the crystal may be unstable against one.", "The hull is built from a list of measured and predicted phases of these elements, in the same method. Most of those were relaxed by a learned potential and then loosely by DFT, which in a few left the potential's cell as it was.", "In our tests the cohesive energies of 22 transition metals missed by 0.4 eV per atom on average, and a compound carries its elements' errors in proportion.", "The states at the Fermi level are averaged over about 0.1 eV.", "A label such as Sc1 counts that element's sites, in the structure's order.", "The formation energy is relative to hcp Sc (ferromagnetic in r²SCAN, unlike the real metal; the moments lower that metal by about 40 meV per Sc atom), ferromagnetic fcc Co (lower in r²SCAN than its usual form) and fcc Cu.", "Our list of phases has no other structure of this formula, so none was compared.", "r²SCAN puts the magnetic metals Cr, Fe and Co too low in energy beside many of their compounds, so one that has been made can seem unstable, most of all where that element is among its competing phases. In our tests, the formation energies of CoSb, Co₂P, Zr₂Co, HfCo₂, FeGe, FeSi and Cr₃Si lay about 0.1 to 0.2 eV per atom above measured ones, but those of Pt's alloys with Cr or Fe (CrPt₃, FePt, FePt₃ and Fe₃Pt) lay about as far below.", "r²SCAN can give a metal moments that are too large, or that the real one lacks, and can choose the wrong order."], "values": {"formation_energy_eV_per_atom": -0.278, "energy_above_hull_meV_per_atom": 1, "cohesive_energy_eV_per_atom": 4.32, "band_gap_eV": 0.0, "states_at_fermi_level_per_eV_per_atom": 0.62, "unenhanced_sommerfeld_coefficient_mJ_per_K2_per_mol_of_atoms": 1.47, "density_g_per_cm3": 5.35, "volume_Å3_per_atom": 16.69, "magnetic_order": "antiferromagnetic", "kind_of_order_is_decided_in_this_method": true, "net_moment_μB_per_formula_unit": 0.0, "dimensions_of_bonding": 3, "is_polar": false, "nearest_neighbours_Å": {"Sc–Co": 2.74, "Sc–Cu": 2.79}, "neighbours": {"Sc1": "8 Cu at 2.79 Å and 6 Sc (4 at 3.21 and 2 at 3.26 Å)", "Sc2": "8 Cu (4 at 2.80 and 4 at 2.81 Å) and 6 Sc (4 at 3.21, 1 at 3.26 and 1 at 3.30 Å)", "Sc3": "4 Co at 2.74 Å, 4 Cu at 2.81 Å and 6 Sc (1 at 3.06, 4 at 3.21 and 1 at 3.30 Å)", "Co": "8 Sc at 2.74 Å, 2 Cu at 3.18 Å and 4 Co at 3.21 Å", "Cu1": "8 Sc (4 at 2.79 and 4 at 2.80 Å) and 6 Cu (4 at 3.21, 1 at 3.24 and 1 at 3.29 Å)", "Cu2": "8 Sc at 2.81 Å, 1 Co at 3.18 Å and 5 Cu (4 at 3.21 and 1 at 3.29 Å)"}, "lowest_mixture_of_other_formulas": [{"formula": "Sc3CoCu2", "space_group": "P4/mmm", "share_of_atoms": 0.6, "formation_energy_eV_per_atom": -0.286, "structure_is_from": "OQMD"}, {"formula": "ScCu", "space_group": "Pm-3m", "share_of_atoms": 0.4, "formation_energy_eV_per_atom": -0.27, "structure_is_from": "the Materials Project"}], "energy_above_that_mixture_meV_per_atom": 1}, "structure": {"cell": {"a": 3.212, "c": 16.18}, "sites": [["Sc", "1a", 0, 0, 0], ["Sc", "2g", 0, 0, 0.2015], ["Sc", "2g", 0, 0, 0.4056], ["Co", "1d", 0.5, 0.5, 0.5], ["Cu", "2h", 0.5, 0.5, 0.1002], ["Cu", "2h", 0.5, 0.5, 0.3035]], "relaxed_in": "r²SCAN", "before_relaxation": {"source": "a calculated one from the Alexandria database", "space_group": "P4/mmm", "cell": {"a": 3.222, "c": 16.276}, "sites": [["Sc", "1a", 0, 0, 0], ["Sc", "2g", 0, 0, 0.2037], ["Sc", "2g", 0, 0, 0.4063], ["Co", "1d", 0.5, 0.5, 0.5], ["Cu", "2h", 0.5, 0.5, 0.1007], ["Cu", "2h", 0.5, 0.5, 0.3041]]}}, "notes_on_the_results": {"notes": ["The relaxed crystal is itself among the listed phases, one from OQMD."]}, "run_times": {"relaxation_and_ground_state": ["The learned potential PET-OMat, first guess at the structure, which DFT may not use (10 atoms): 16 s on 4 vCPUs (Intel Xeon).", "r²SCAN single point, 5 runs (10 atoms): from 11 s (288 k-points, light settings) to 48 s (512 k-points, spin-polarised) on 4 vCPUs (AMD EPYC), summing to 2.0 min.", "r²SCAN single point, 10 runs (spin-polarised): from 11 s (10 atoms, 576 k-points, light settings) to 78 s (40 atoms, 144 k-points, light settings) on 16 vCPUs (AMD EPYC), summing to 6.1 min.", "r²SCAN relaxation, 2 runs (256 k-points, spin-polarised): 14 s (10 atoms, 5 steps) and 55 s (20 atoms, 4 steps) on 16 vCPUs (AMD EPYC).", "r²SCAN single point with band energies (20 atoms, 256 k-points, bands at 113 k-points, spin-polarised): 57 s on 16 vCPUs (AMD EPYC).", "Together these used 2.4 vCPU-hours."]}}